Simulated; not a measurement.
{"formula": "MnFeCo2", "space_group": "Imm2", "property": "magnetic ground state among collinear orders", "method": {"name": "r²SCAN", "program": "dft", "known_error": "On metals of V to Ni other than oxides and halides in our tests, it told rightly whether a magnet has a net moment or is an antiferromagnet in 82 of 96, made strong magnets' net moments 14% too large on average, and gave moments to 13 of 22 that have no magnetic order. Its competing phases and elements may have used any of our builds. Put on one zero, their energies agreed within 0.13 meV per atom in nine of ten, but about one magnetic run in fifty ended in another state."}, "notes": ["The moments are spins alone, and a site's is that within a sphere whose radius is about 0.4 of its atom's shortest bond.", "A label such as Co1 counts that element's sites, in the structure's order.", "Moments that are too large can reverse the polarisation's sign, as they do in iron.", "r²SCAN puts the magnetic metals Cr, Fe and Co too low in energy beside many of their compounds, so one that has been made can seem unstable, most of all where that element is among its competing phases.", "In our tests r²SCAN made most magnetic metals' net moments too large, a few by over half. A weak moment can be several times too large, and even a large one may not be real."], "caution": "Some of these results are doubtful; see the notes after them.", "values": {"magnetic_order": "ferromagnetic", "kind_of_order_is_decided_in_this_method": true, "net_moment_μB_per_formula_unit": 9.84, "magnetisation_T": 2.43, "site_moments_μB": {"Mn": 3.36, "Fe": 3.01, "Co1": 1.89, "Co2": 1.97}, "spin_polarisation_at_fermi_level_percent": -33, "list_of_orders_from_another_structure_or_filling": [{"order": "parallel spins", "energy_meV_per_magnetic_atom": 0}, {"order": "spins opposed in none of the Co1–Mn pairs at 2.42 Å, none of the Co2–Fe pairs at 2.42 Å, half of the Fe–Mn pairs at 2.66 Å and half of the Co2–Mn pairs at 2.66 Å", "energy_meV_per_magnetic_atom": 76}, {"order": "spins opposed in all of the Co1–Mn pairs at 2.42 Å, none of the Co2–Fe pairs at 2.42 Å, all of the Fe–Mn pairs at 2.66 Å and all of the Co2–Mn pairs at 2.66 Å (1.2 to 1.8 μB on Co)", "energy_meV_per_magnetic_atom": 96}, {"order": "Fe opposed to Mn and Co (spins opposed in none of the Co1–Mn pairs at 2.42 Å, all of the Co2–Fe pairs at 2.42 Å, all of the Fe–Mn pairs at 2.66 Å and none of the Co2–Mn pairs at 2.66 Å)", "energy_meV_per_magnetic_atom": 221}]}, "structure": {"cell": {"a": 2.864, "b": 4.021, "c": 8.185}, "sites": [["Mn", "2a", 0, 0, 0], ["Fe", "2b", 0, 0.5, 0.235], ["Co", "2a", 0, 0, 0.4927], ["Co", "2b", 0, 0.5, 0.7534]], "relaxed_in": "r²SCAN", "starting_structure": "a calculated one from the Alexandria database"}, "ground_state": {"method": "r²SCAN", "program": "dft", "energy_above_hull_meV_per_atom": 77}, "notes_on_the_results": {"notes": ["By their coarse meshes of k-points, the list's energies can be several meV off.", "The runs in the list of orders had another structure, spin state or filling of the orbitals than the ground state, so their energies don't measure the coupling of its spins.", "The polarisation is averaged over about 0.1 eV, and is negative since it favours the minority spin.", "The crystal's relaxation began in space group I-4m2 with 4 atoms in the primitive cell, and didn't keep that symmetry.", "Another structure of this formula, one from Alexandria in space group P4/mmm, lies 62 meV per atom below the crystal.", "This is the lowest state found from 29 collinear starts. The list's distances and energies, per Mn or Fe or Co atom, are from rougher runs with fewer k-points, on the structure to which parallel spins first relaxed. With the two compared states relaxed and with the full k-points, the best other state lies 113 meV per Mn or Fe or Co atom higher. The list leaves out further states, from +200 up.", "Parallel spins gain 163 meV per Mn or Fe or Co atom by a distortion that changes the crystal's symmetry, to which an opposed order led, and the comparison allows for that."]}}